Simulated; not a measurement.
{"formula": "Ag2Zn5Al", "space_group": "Pbam", "property": "electric field gradients and quadrupole couplings", "method": {"name": "r²SCAN", "program": "dft", "known_error": "In our tests on 74 crystals, 83 quadrupole couplings of various elements lay typically 10% from the measured ones, and within 25% four times in five, though small ones can be far off."}, "notes": ["The gradients are for atoms at rest. Vzz is the tensor's principal value of largest size. A coupling is the size of eQVzz/h, for the isotope's tabulated quadrupole moment Q (Stone, IAEA, INDC(NDS)-0833, 2021). A site's number counts its element's sites in the structure's order."], "caution": "Some of these results are doubtful; see the notes after them.", "values": {"sites": {"Ag": {"Vzz_1e21_V_per_m2": null}, "Zn1": {"Vzz_1e21_V_per_m2": null}, "Zn2": {"Vzz_1e21_V_per_m2": -1.09, "asymmetry": 0.92, "isotope": "67Zn", "quadrupole_coupling_size_MHz": 3.2, "highest_NQR_line_MHz": 0.858}, "Zn3": {"Vzz_1e21_V_per_m2": null}, "Al": {"Vzz_1e21_V_per_m2": -0.62, "asymmetry": 0.67, "Vzz_axis": "along b (towards a neighbouring Zn)", "isotope": "27Al", "quadrupole_coupling_size_MHz": 2.2, "highest_NQR_line_MHz": 0.616}}}, "structure": {"cell": {"a": 5.643, "b": 10.872, "c": 3.946}, "sites": [["Ag", "4g", 0.251, 0.375, 0], ["Zn", "2b", 0, 0, 0.5], ["Zn", "4g", 0.2493, 0.126, 0], ["Zn", "4h", -0.001, 0.7503, 0.5], ["Al", "2d", 0, 0.5, 0.5]], "relaxed_in": "r²SCAN", "starting_structure": "a calculated one from the Alexandria database"}, "ground_state": {"method": "r²SCAN", "program": "dft", "energy_above_hull_meV_per_atom": 63, "magnetic_order": "none"}, "notes_on_the_results": {"notes": ["In 10²¹ V/m², Vzz comes out as −1.02 (asymmetry 0.71) at Ag, −0.48 (asymmetry 0.32) at Zn1 and −0.93 (asymmetry 0.87) at Zn3. That isn't given as a value, since it changes much with the k-points.", "At Al, a coarser mesh of k-points changes the gradient by 16%.", "By Löwdin's projections, Al's p orbital along the axis of Vzz holds 1.15 electrons, and the two across it 1.09 each on average. These counts move charge from anions to cations, so they compare only between sites with like neighbours, and to about 0.03 electron. In our tests an imbalance of under 0.2 electron followed the gradient poorly.", "At Zn2, a coarser mesh of k-points may change the gradient by up to a quarter, or by 0.04 × 10²¹ V/m² where it is small.", "Where the asymmetry is near 1, Vzz's sign and axis say little."]}, "run_times": {"this_property": ["r²SCAN single point with electric field gradients, 2 runs (16 atoms): 16 s (378 k-points) and 21 s (800 k-points) on 16 vCPUs (AMD EPYC).", "r²SCAN single point (16 atoms, 378 k-points): 24 s on 16 vCPUs (AMD EPYC).", "Together these used 16 vCPU-minutes."]}}